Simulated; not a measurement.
{"formula": "EuNi5", "space_group": "P6/mmm", "property": "electric field gradients and quadrupole couplings", "method": {"name": "r²SCAN", "program": "our DFT code", "known_error": "In our tests on 74 crystals, none a known magnet or with a U, 83 quadrupole couplings lay typically 10% from the measured ones, but small ones can be far off, and in four salts with nearly degenerate d orbitals Fe's Mössbauer splittings were mostly 1.6 to 3 times too large."}, "notes": ["The gradients are for atoms at rest. Vzz is the tensor's principal value of largest size. A coupling is the size of eQVzz/h, for the isotope's tabulated quadrupole moment Q (Stone, IAEA, INDC(NDS)-0833, 2021). A site's number counts its element's sites in the structure's order.", "Spin–orbit coupling is left out, which can move the gradients at and beside Eu. In our tests it moved some heavy elements' by next to nothing, and Bi's in Bi₂Se₃ by over half.", "We haven't compared a gradient at Eu with measurement, so the known error doesn't cover it.", "The gradients are those of the magnetic state, whose order, uneven filling of the orbitals or slight distortion can give a site a gradient or an asymmetry that the structure's symmetry forbids. Where it makes a site's atoms differ, the largest is given. An NQR line leaves out the hyperfine field of that order, which would split it.", "The remaining notes are on the crystal's structure and ground state.", "r²SCAN puts Eu's filled 4f levels too high, which narrows the gap of a compound of divalent Eu or closes it, and its volume can be 5% too small. It also binds trivalent Eu too weakly, by about 0.6 eV for each Eu atom beyond its usual error, in our test against measurement.", "r²SCAN can give a metal moments that are too large, or that the real one lacks, and can choose the wrong order."], "caution": "Some of these results are doubtful; see the notes after them.", "structure": {"cell": {"a": 4.928, "c": 3.899}, "sites": [["Eu", "1a", 0, 0, 0], ["Ni", "2c", "1/3", "2/3", 0], ["Ni", "3g", 0.5, 0, 0.5]], "relaxed_in": "r²SCAN", "starting_structure": "a measured one from the Crystallography Open Database"}, "values": {"sites": {"Eu": {"Vzz_1e21_V_per_m2": 4.81, "asymmetry": 0.0, "Vzz_axis": "along c", "isotope": "151Eu", "quadrupole_coupling_size_MHz": 105, "highest_NQR_line_MHz": 31.5}, "Ni1": {"Vzz_1e21_V_per_m2": -0.76, "asymmetry": 0.0, "isotope": "61Ni", "quadrupole_coupling_size_MHz": 2.98, "highest_NQR_line_MHz": 1.49}, "Ni2": {"Vzz_1e21_V_per_m2": -1.64, "asymmetry": 0.93, "isotope": "61Ni", "quadrupole_coupling_size_MHz": 6.43, "highest_NQR_line_MHz": 3.65}}}, "ground_state": {"method": "r²SCAN", "program": "our DFT code", "energy_above_hull_meV_per_atom": 0, "magnetic_order": "ferrimagnetic"}, "notes_on_the_results": {"notes": ["The gradient at Ni1 and Ni2 is less sure than the known error says. In our repeats of gradients over 0.3 × 10²¹ V/m² that passed our other checks, our DFT code's and VASP's sizes differed by over a quarter at 17 of 48 sites of Ni and 12 of 44 of Ir, against 4% of all others.", "At Ni1 and Ni2, a coarser mesh of k-points may change the gradient by up to a quarter, or by 0.04 × 10²¹ V/m² where it is small.", "Where the asymmetry is near 1, Vzz's sign and axis say little."]}, "run_times": {"this_property": ["Our DFT code, r²SCAN single point with electric field gradients (6 atoms, 6,069 k-points, spin-polarised): 50 s on 16 vCPUs (AMD EPYC).", "Our DFT code, r²SCAN single point with electric field gradients (6 atoms, 2,704 k-points, spin-polarised): 2.0 min on 4 vCPUs (AMD EPYC).", "Together these used 21 vCPU-minutes."]}}